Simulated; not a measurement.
{"formula": "C16H12AgClN2O4S", "space_group": "P-1", "property": "band gap under pressure", "method": {"name": "r²SCAN+rVV10, from cells of slightly less and more volume with the shape and atoms relaxed, at 0 K", "program": "dft", "known_error": "In our tests of r²SCAN on nine mostly stiff crystals without moments, the gap's dE/d ln V was on average 1.0 eV from the measured one and its dE/dP 7 meV per GPa, though a soft crystal's error per GPa can be many times that."}, "notes": ["Its molecules, chains or layers are only weakly bound to one another, so the modulus, and any slope per GPa, is rough.", "The remaining notes are on the crystal's structure and ground state.", "r²SCAN+rVV10 puts Cu's and Ag's filled d levels too high, so such a compound's gap is typically 0.6 to 1.1 eV too narrow, and can close."], "caution": "Some of these results are doubtful; see the notes after them.", "values": {"gap_slope_with_pressure_meV_per_GPa": -53.4, "gap_slope_with_log_volume_eV": 0.7, "least_direct_gap_slope_with_log_volume_eV": 0.67, "hydrostatic_bulk_modulus_GPa": 13.0}, "structure": {"cell": {"a": 7.025, "b": 8.065, "c": 16.248, "alpha": 103.11, "beta": 90.8, "gamma": 116.12}, "sites": [["Ag", "2i", 0.1791, 0.0431, 0.2439], ["C", "2i", 0.0468, 0.4226, 0.3579], ["C", "2i", 0.08, 0.3417, 0.4208], ["C", "2i", 0.1206, 0.6993, 0.7169], ["C", "2i", 0.1692, 0.6181, 0.3661], ["C", "2i", 0.1667, 0.3973, 0.1629], ["C", "2i", 0.2112, 0.3084, 0.008], ["C", "2i", 0.2293, 0.4539, 0.4919], ["C", "2i", 0.2774, 0.3354, 0.0935], ["C", "2i", 0.3219, 0.7318, 0.4361], ["C", "2i", 0.317, 0.255, 0.9441], ["C", "2i", 0.3505, 0.6501, 0.4995], ["C", "2i", 0.397, 0.8296, 0.0976], ["C", "2i", 0.444, 0.7524, 0.9484], ["C", "2i", 0.4504, 0.3041, 0.1145], ["C", "2i", 0.4978, 0.7674, 0.5737], ["C", "2i", 0.5104, 0.7764, 0.0339], ["O", "2i", 0.1237, 0.2853, 0.7576], ["O", "2i", 0.1515, 0.1396, 0.6167], ["O", "2i", 0.4116, 0.4535, 0.6869], ["O", "2i", 0.3953, 0.1884, 0.7329], ["N", "2i", 0.2983, 0.8714, 0.147], ["N", "2i", 0.3855, 0.1357, 0.3649], ["H", "2i", -0.0141, 0.1898, 0.4147], ["H", "2i", 0.0774, 0.3329, 0.9911], ["H", "2i", 0.0787, 0.4668, 0.1422], ["H", "2i", 0.1432, 0.6825, 0.3182], ["H", "2i", 0.185, 0.6165, 0.7414], ["H", "2i", 0.2513, 0.8211, 0.7017], ["H", "2i", 0.2512, 0.3925, 0.5417], ["H", "2i", 0.2803, 0.4938, 0.2192], ["H", "2i", 0.2695, 0.24, 0.8781], ["H", "2i", 0.3109, 0.7781, 0.932], ["H", "2i", 0.4178, 0.8824, 0.4413], ["H", "2i", 0.4966, 0.6719, 0.819], ["S", "2i", 0.0279, 0.8133, 0.807], ["Cl", "2i", 0.2718, 0.2658, 0.6975]], "relaxed_in": "r²SCAN+rVV10", "starting_structure": "a measured one from the Crystallography Open Database"}, "ground_state": {"method": "r²SCAN+rVV10", "program": "dft", "energy_above_hull_meV_per_atom": 496, "band_gap_eV": 2.86, "magnetic_order": "none"}, "notes_on_the_results": {"notes": ["With 2% less and more volume (steps of 0.02 in ln V), and the shape and atoms relaxed, the pressure changes by +0.28 and −0.24 GPa, which is a bulk modulus of 13.0 GPa. Each 1% of volume changes a by 0.53%, b by 0.34% and c by 0.01%, and the angles too.", "The r²SCAN+rVV10 gap changes by −13 meV when squeezed and by +15 meV when stretched, so dE/d ln V is 0.70 eV and dE/dP is −53.4 meV per GPa.", "The least direct gap changes by −13 meV when squeezed and by +14 meV when stretched, so its dE/d ln V is 0.67 eV and its dE/dP is −51.4 meV per GPa.", "A slope of under 1 eV in the volume is within the method's error, so even its sign is unsure.", "The remaining notes are on the crystal's structure and ground state.", "Its volume ends 5% smaller than in the measured structure from which it began. The calculation leaves out thermal and zero-point expansion."]}, "run_times": {"this_property": ["r²SCAN+rVV10 relaxation in a fixed cell, 11 runs (74 atoms, 60 k-points): from 66 s (4 steps) to 6.7 min (11 steps) on 16 vCPUs (Intel Xeon), summing to 38 min.", "r²SCAN+rVV10 single point with band energies, 3 runs (74 atoms, 16 k-points, bands at 49 k-points): 35 to 46 s each on 16 vCPUs (Intel Xeon), summing to 2.1 min.", "Together these used 11 vCPU-hours."]}}